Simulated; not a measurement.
{"formula": "Pb2In2Si2O9", "space_group": "Pna2_1", "property": "electric field gradients and quadrupole couplings", "method": {"name": "r²SCAN", "program": "dft", "known_error": "In our tests on 74 crystals, 83 quadrupole couplings of various elements lay typically 10% from the measured ones, and within 25% four times in five, though small ones can be far off."}, "notes": ["The gradients are for atoms at rest. Vzz is the tensor's principal value of largest size. A coupling is the size of eQVzz/h, for the isotope's tabulated quadrupole moment Q (Stone, IAEA, INDC(NDS)-0833, 2021). A site's number counts its element's sites in the structure's order.", "Spin–orbit coupling is left out, which can move the gradients at and beside Pb and In. In our tests it moved some heavy elements' by next to nothing, and Bi's in Bi₂Se₃ by over half.", "We haven't compared a gradient at Pb1 and Pb2 with measurement, so the known error doesn't cover it.", "The remaining notes are on the crystal's structure and ground state.", "The gap in r²SCAN is typically 20 to 30% too narrow, by our tests.", "With spin–orbit coupling a gap in r²SCAN is usually too narrow, so it needn't be nearer the real one than the gap without."], "caution": "Some of these results are doubtful; see the notes after them.", "values": {"sites": {"Pb1": {"Vzz_1e21_V_per_m2": -44.7, "asymmetry": 0.19}, "Pb2": {"Vzz_1e21_V_per_m2": 28.0, "asymmetry": 0.76}, "In1": {"Vzz_1e21_V_per_m2": -12.5, "asymmetry": 0.44, "Vzz_axis": "towards a neighbouring O", "isotope": "115In", "quadrupole_coupling_size_MHz": 234, "highest_NQR_line_MHz": 38.3}, "In2": {"Vzz_1e21_V_per_m2": -15.3, "asymmetry": 0.22, "Vzz_axis": "towards a neighbouring O", "isotope": "115In", "quadrupole_coupling_size_MHz": 285, "highest_NQR_line_MHz": 47.4}, "Si1": {"Vzz_1e21_V_per_m2": 1.9, "asymmetry": 0.14}, "Si2": {"Vzz_1e21_V_per_m2": 1.61, "asymmetry": 0.41}, "O1": {"Vzz_1e21_V_per_m2": -5.13, "asymmetry": 0.09, "isotope": "17O", "quadrupole_coupling_size_MHz": 3.18, "highest_NQR_line_MHz": 0.952}, "O2": {"Vzz_1e21_V_per_m2": -2.05, "asymmetry": 0.55, "isotope": "17O", "quadrupole_coupling_size_MHz": 1.27, "highest_NQR_line_MHz": 0.362}, "O3": {"Vzz_1e21_V_per_m2": -5.6, "asymmetry": 0.82, "isotope": "17O", "quadrupole_coupling_size_MHz": 3.47, "highest_NQR_line_MHz": 0.944}, "O4": {"Vzz_1e21_V_per_m2": -5.01, "asymmetry": 0.85, "isotope": "17O", "quadrupole_coupling_size_MHz": 3.1, "highest_NQR_line_MHz": 0.84}, "O5": {"Vzz_1e21_V_per_m2": -6.68, "asymmetry": 0.59, "isotope": "17O", "quadrupole_coupling_size_MHz": 4.14, "highest_NQR_line_MHz": 1.17}, "O6": {"Vzz_1e21_V_per_m2": -5.22, "asymmetry": 0.96, "isotope": "17O", "quadrupole_coupling_size_MHz": 3.23, "highest_NQR_line_MHz": 0.86}, "O7": {"Vzz_1e21_V_per_m2": -4.1, "asymmetry": 0.99, "isotope": "17O", "quadrupole_coupling_size_MHz": 2.54, "highest_NQR_line_MHz": 0.674}, "O8": {"Vzz_1e21_V_per_m2": -4.78, "asymmetry": 0.7, "isotope": "17O", "quadrupole_coupling_size_MHz": 2.96, "highest_NQR_line_MHz": 0.822}, "O9": {"Vzz_1e21_V_per_m2": 7.69, "asymmetry": 0.29, "isotope": "17O", "quadrupole_coupling_size_MHz": 4.76, "highest_NQR_line_MHz": 1.4}}}, "structure": {"cell": {"a": 10.55, "b": 11.437, "c": 7.131}, "sites": [["Pb", "4a", 0.047, 0.0653, 0], ["Pb", "4a", 0.049, 0.5494, 0.5045], ["In", "4a", 0.0007, 0.7511, 0.9361], ["In", "4a", 0.2494, 0.089, 0.4531], ["Si", "4a", 0.2447, 0.3295, 0.1425], ["Si", "4a", 0.2486, 0.3399, 0.7157], ["O", "4a", 0.0668, 0.0955, 0.5606], ["O", "4a", 0.0681, 0.5889, 0.8374], ["O", "4a", 0.1067, 0.8431, 0.7051], ["O", "4a", 0.1092, 0.3647, 0.6243], ["O", "4a", 0.1733, 0.7438, 0.0959], ["O", "4a", 0.1691, 0.2296, 0.261], ["O", "4a", 0.1725, 0.456, 0.1436], ["O", "4a", 0.1769, 0.9646, 0.2386], ["O", "4a", 0.2355, 0.2818, 0.9251]], "relaxed_in": "r²SCAN", "starting_structure": "a measured one from the Crystallography Open Database"}, "ground_state": {"method": "r²SCAN", "program": "dft", "energy_above_hull_meV_per_atom": 0, "magnetic_order": "none"}, "notes_on_the_results": {"notes": ["By Löwdin's projections, In1's p orbital along the axis of Vzz holds 0.41 electrons, and the two across it 0.38 each on average; In2's p orbital along the axis of Vzz holds 0.42 electrons, and the two across it 0.38 each on average. These counts move charge from anions to cations, so they compare only between sites with like neighbours, and to about 0.03 electron. In our tests an imbalance of under 0.2 electron followed the gradient poorly.", "Where the asymmetry is near 1, Vzz's sign and axis say little.", "The remaining notes are on the crystal's structure and ground state.", "The ground state's band edges weren't searched for again with spin–orbit coupling, so its gap with that may be too wide."]}, "run_times": {"this_property": ["r²SCAN single point with electric field gradients (60 atoms, 54 k-points): 50 s on 16 vCPUs (AMD EPYC).", "r²SCAN single point (60 atoms, 54 k-points): 88 s on 16 vCPUs (AMD EPYC).", "Together these used 37 vCPU-minutes."]}}